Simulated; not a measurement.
{"reaction": "[Mn(H₂O)₆]²⁺ + NH₂OH ⇌ [Mn(NH₂OH)(H₂O)₅]²⁺ + H₂O", "what": "Binding of NH₂OH, to give Mn(II) with 1 × hydroxylamine, at a net charge of +2", "ligand": {"name": "hydroxylamine", "as_a_neutral_molecule": "NH₂OH", "SMILES_without_its_movable_protons,_and_with_its_donors_numbered": "[NH2:1][O-:2]"}, "about": "An equilibrium in water at 25 °C and infinite dilution, of the sort that decides what wet etches, cleans and polishes dissolve and keep in solution. A complex here has one central atom, and is given in its lowest form found, with whatever number of bound waters that has. Ions and ligands are crossed to fill series, so many of these species would really precipitate, polymerise or react further, or form too slowly to be seen, and none of that is considered.", "series": ["Binding of NH₂OH, to give M(II) with 1 × hydroxylamine, at a net charge of +2", "Binding of L, with a charge of 0, to give Mn(II) with 1 × L, at a net charge of +2", "Binding of NH₂OH, to give Mn(II) with n × hydroxylamine, at a net charge of +2"], "method": {"solvent": "There are two models of the water, both inside a continuum. The fuller one gives each solute 12 explicit outer waters, beyond any that are bound to its centre. The other has no outer waters. The continuum has no hydrogen bonds, and hydrates small or highly charged ions too weakly, so without outer waters a reaction that neutralises charge is often too favourable by many powers of ten.", "structures": "The learned potential OrbMol-v2, with a cheap continuum and corrections from DFT, searched the number of bound waters, the donors, the protons' places, the shape and the conformation. The lowest forms were then relaxed in B3LYP-D4 by PySCF, in C-PCM water with SMD's radii, with def2-SVP on H to F, def2-TZVP on heavier atoms (less the main groups' f functions), and diffuse functions on N, chalcogens and halogens. They were ranked by their free energy in ωB97M-V, the main method, less 8 kJ/mol for each bound water, which is our estimate of its gain from outer waters. The lowest was given outer waters, as were any close second and any likely form with one or two more bound waters, which may last only among outer ones. The lowest of those was then taken, by that method and the potential's vibrations, or by DFT's own where those were in doubt. It's used in every method. The model with no outer waters uses the form from which that cluster was begun, which needn't be its own lowest. Except under its clusters, a species is described below as it is with no outer waters.", "outer_waters": "The learned potential searched about 250 arrangements of the outer waters on that form, and B3LYP-D4 relaxed the whole of the likeliest cluster in which the solute keeps its protons and ligands. Its vibrations are from one-sided differences of DFT's forces, less the potential's estimate of their anharmonic error. A solute X has the chemical potential of X(H₂O)₁₂, less that of (H₂O)₁₂ at a twelfth of the liquid's concentration. One minimum so stands for the liquid's many arrangements. Bound waters may come off as it relaxes, which leaves more than 12 outer ones, and those further ones are subtracted at water's own chemical potential. The solute's conformation isn't searched again among the waters, so it may keep an inner hydrogen bond that they would really open. A free ligand, or an ion with only water's ligands, usually has the mean of two or three independent searches. Any CCSD(T) value with outer waters is ωB97M-V's, plus what CCSD(T) changes in the reaction without them, in which each proton is for this counted as H₃O⁺ less H₂O. There is none if a species has another form among the waters.", "free_energies": "All methods share the terms for nuclear motion: a rigid rotor with B3LYP-D4's unscaled harmonic vibrations, from differences of its forces, with Grimme's free-rotor entropy for modes under about 100 cm⁻¹. Small imaginary wavenumbers, which waters' nearly free turns often give, count as real. The terms include the spin's multiplicity and the symmetry number, which for a complex and its clusters is that of its donors on the nearest ideal polyhedron, halved if it's chiral and its ligand isn't. A linear complex has the whole molecule's, if that is larger. Other forms, conformers and orbital degeneracy aren't counted. Solutes are at 1 mol/L, and water is the pure liquid.", "energies": "Final energies are single points by PySCF, in the def2-TZVPD basis with density fitting, in SMD's continuum of water at 25 °C, with SMD18's radii for Br and I and at least 2 Å for each metal. Elements past Kr have def2's scalar-relativistic core potentials, and there is no other relativity, no spin–orbit coupling and no counterpoise correction. The second continuum is C-PCM, with 1.2 times the van der Waals radii (1.32 Å for H, and at least 2.4 Å for metals) and no surface tensions. The values in a vacuum are on the same structures. There most ions with two or more negative charges don't bind their last electrons, which only the basis holds in. Open shells are unrestricted. Several fillings of the centre's open shell were tried where its levels lie close.", "water": "With outer waters, a water molecule's chemical potential is the step from (H₂O)₁₂ to (H₂O)₁₃, by the means of about 16 searches of each. Without them, it's that of one molecule in the continuum, at 55.34 mol/L.", "properties": "Charges, spins and Wiberg's bond orders are of ωB97M-V's orbitals in SMD, in intrinsic atomic orbitals that are built on the free atoms' Hartree–Fock orbitals. The frontier levels are that calculation's too, where the lowest empty one is often a diffuse state, and the dipole is about the centre of mass.", "tests": "Of 464 species that were searched again with twice the starts, 13 came out over 14 kJ/mol lower with outer waters, which is 2.5 powers of ten in a constant, and 13 as much higher. The largest fall was 25 kJ/mol. Of 925 searches of outer waters on ions that had several, 1 ended over 25 kJ/mol above their middle one, or the lower of two. Such a stray is left out, but wouldn't be noticed in a complex with a ligand, which nearly always has only one. In 189 reactions with no outer waters, ωB97M-V/def2-QZVPPD was 2.9 kJ/mol from the main method on average (4.2% of their free energies' mean size). In 189 reactions with no outer waters, ωB97M-V by Psi4 was 0.9 kJ/mol from the main method on average (1.3% of their free energies' mean size).", "runs": "The runs below include those on rival forms, whose warnings needn't apply to the forms that are used."}, "results": [{"model": "with 12 outer waters", "equation": "[Mn(H₂O)₆]²⁺ + NH₂OH ⇌ [Mn(NH₂OH)(H₂O)₅]²⁺ + H₂O", "known_error": "Against 553 binding constants that were measured, or follow from measured constants, ωB97M-V's values with 12 outer waters were 2.5 powers of ten off on average (50% of their mean size), with a mean error of +1.8. The other methods' average misses were: PBE0-D3(BJ) 3.3, r²SCAN-D4 2.9, CCSD(T) 2.5 (on 131). Between like-charged cases that differ only in the ion or the ligand, the 2741 changes were off by 67% of their measured mean size, and 92% of the 1754 of a power of ten or more had the right sign. Within one oxidation state, the 2708 changes were off by 67% of their measured mean size, and 92% of the 1736 of a power of ten or more had the right sign. The check of ωB97M-V, whose marks were 2 powers of ten, 50% and 85%, was missed. For the 270 with a ligand that we class, like this one, as binding by one donor, the mean error was +0.3, with a standard deviation of 1.9. For the 78 with this case's charges, the mean error was +2.4, with a standard deviation of 1.8. For the 22 with this ion, the mean error was +1.9, with a standard deviation of 3.3. Too few have this ligand to give an error for those.", "scatter": "Independent searches of one solute's outer waters scatter by about 6 kJ/mol, which here is a standard deviation of about 1.4 in the value.", "log₁₀ K of binding": {"ωB97M-V": 1.8, "PBE0-D3(BJ)": 3.2, "r²SCAN-D4": 2.9}, "agreement": "The 3 methods agree in sign, and span 1.4, or 78% of ωB97M-V's value. They share the structures and the model of the water, whose errors aren't in that spread."}, {"model": "with no outer waters", "equation": "[Mn(H₂O)₆]²⁺ + NH₂OH ⇌ [Mn(NH₂OH)(H₂O)₅]²⁺ + H₂O", "known_error": "Against 553 binding constants that were measured, or follow from measured constants, ωB97M-V's values with no outer waters were 9.3 powers of ten off on average (185% of their mean size), with a mean error of +9.3. The other methods' average misses were: PBE0-D3(BJ) 10.0, r²SCAN-D4 10.1, LC-ωPBE-D3(BJ) 10.4, CCSD(T) 9.1 (on 188). Between like-charged cases that differ only in the ion or the ligand, the 2741 changes were off by 121% of their measured mean size, and 93% of the 1754 of a power of ten or more had the right sign. Within one oxidation state, the 2708 changes were off by 120% of their measured mean size, and 93% of the 1736 of a power of ten or more had the right sign. The check of ωB97M-V, whose marks were 2 powers of ten, 50% and 85%, was missed. For the 270 with a ligand that we class, like this one, as binding by one donor, the mean error was +6.9, with a standard deviation of 5.1. For the 78 with this case's charges, the mean error was +4.3, with a standard deviation of 3.5. For the 22 with this ion, the mean error was +7.7, with a standard deviation of 5.3. Too few have this ligand to give an error for those.", "log₁₀ K of binding": {"ωB97M-V": 0.2, "PBE0-D3(BJ)": 1.1, "r²SCAN-D4": 1.3, "LC-ωPBE-D3(BJ)": 0.9}, "agreement": "The 4 methods agree in sign, and span 1.1. They share the structures and the model of the water, whose errors aren't in that spread.", "in_another_continuum": {"ωB97M-V in C-PCM": 0.8}}], "free_energy's_parts_kJ_per_mol": {"ωB97M-V energy in a vacuum": -39.1, "ωB97M-V SMD solvation": 20.9, "B3LYP-D4 nuclear motion, with spin and symmetry": 17.1, "total with no outer waters": -1.2, "ωB97M-V change to the model with outer waters": -9.0, "total with 12 outer waters": -10.2}, "species": [{"species": "[Mn(H₂O)₆]²⁺", "spin": "sextet", "spins_tried": ["sextet"], "ωB97M-V_⟨S²⟩": 8.752, "coordination_number": 6, "shape": "octahedral", "bonds_to_the_centre": [{"donor": "H₂O", "B3LYP-D4_lengths_Å": [2.21, 2.212, 2.213, 2.213, 2.215, 2.215], "ωB97M-V_bond_orders": [0.15, 0.15, 0.15, 0.15, 0.15, 0.15]}], "ωB97M-V_charges_e": {"Mn": 1.48, "H₂O, on average": 0.09}, "ωB97M-V_spin_on_the_centre": 4.81, "most_positive_proton": {"on": "O", "ωB97M-V_charge_e": 0.435, "B3LYP-D4_bond_length_Å": 0.971}, "ωB97M-V_levels_eV": {"highest filled": -10.016, "lowest empty": 0.285}, "ωB97M-V_dipole_D": 3.4, "ωB97M-V_SMD_solvation_energy_kJ_per_mol": -900.8, "B3LYP-D4_zero_point_energy_kJ_per_mol": 376.2, "symmetry_number": 24, "searched": {"relaxations by the learned potential": 264, "constitutions ranked by DFT": 10, "forms that DFT began to relax": 6}, "other_forms": [{"form": "[Mn(H₂O)₇]²⁺", "spin": "sextet", "shape": "capped trigonal prismatic", "donors": {"H₂O": 7}, "free_energy_above_it_with_no_outer_waters_kJ_per_mol": {"ωB97M-V": 15.7, "PBE0-D3(BJ)": 20.6, "r²SCAN-D4": 13.2, "LC-ωPBE-D3(BJ)": 22.6}}, {"form": "[Mn(H₂O)₅]²⁺", "spin": "sextet", "shape": "trigonal bipyramidal", "donors": {"H₂O": 5}, "free_energy_above_it_with_no_outer_waters_kJ_per_mol": {"ωB97M-V": 18.7, "PBE0-D3(BJ)": 15.2, "r²SCAN-D4": 19.7, "LC-ωPBE-D3(BJ)": 13.6}}], "forms_compared_with_outer_waters": {"about": "Each is from its own search, and as DFT left it. Their free energies are by ωB97M-V and the learned potential's vibrations, and are unsure by about 10 kJ/mol. ", "forms": [{"form": "[Mn(H₂O)₆]²⁺", "spin": "sextet", "shape": "octahedral", "donors": {"H₂O": 6}, "free_energy_kJ_per_mol": 0}, {"form": "[Mn(H₂O)₇]²⁺", "spin": "sextet", "shape": "capped trigonal prismatic", "donors": {"H₂O": 7}, "free_energy_kJ_per_mol": 14}]}, "its_clusters_with_outer_waters": [{"hydrogen_bonds_given_to_the_outer_waters": 12, "hydrogen_bonds_taken_from_them": 3, "ωB97M-V_charge_on_them_e": 0.6, "B3LYP-D4_bonds_to_the_centre_Å": {"H₂O": [2.188, 2.193, 2.224, 2.242, 2.256, 2.274]}, "ωB97M-V_chemical_potential_less_that_with_no_outer_waters_kJ_per_mol": -12.7}, {"hydrogen_bonds_given_to_the_outer_waters": 12, "hydrogen_bonds_taken_from_them": 4, "ωB97M-V_charge_on_them_e": 0.56, "B3LYP-D4_bonds_to_the_centre_Å": {"H₂O": [2.191, 2.219, 2.229, 2.239, 2.254, 2.256]}, "ωB97M-V_chemical_potential_less_that_with_no_outer_waters_kJ_per_mol": -19.8}]}, {"species": "NH₂OH", "spin": "singlet", "the_ligands'_movable_protons_are_on": {"O on N": 1}, "most_positive_proton": {"on": "O", "ωB97M-V_charge_e": 0.421, "B3LYP-D4_bond_length_Å": 0.969}, "ωB97M-V_most_negative_donor's_charge_e": -0.55, "ωB97M-V_levels_eV": {"highest filled": -10.035, "lowest empty": 1.509}, "ωB97M-V_dipole_D": 0.78, "ωB97M-V_SMD_solvation_energy_kJ_per_mol": -21.9, "B3LYP-D4_zero_point_energy_kJ_per_mol": 104.1, "symmetry_number": 1, "searched": {"relaxations by the learned potential": 132, "constitutions ranked by DFT": 2, "forms that DFT began to relax": 3}, "its_clusters_with_outer_waters": [{"hydrogen_bonds_given_to_the_outer_waters": 2, "hydrogen_bonds_taken_from_them": 2, "ωB97M-V_charge_on_them_e": -0.06, "ωB97M-V_chemical_potential_less_that_with_no_outer_waters_kJ_per_mol": 6.5}, {"hydrogen_bonds_given_to_the_outer_waters": 2, "hydrogen_bonds_taken_from_them": 2, "ωB97M-V_charge_on_them_e": -0.05, "ωB97M-V_chemical_potential_less_that_with_no_outer_waters_kJ_per_mol": 9.8}, {"hydrogen_bonds_given_to_the_outer_waters": 1, "hydrogen_bonds_taken_from_them": 2, "ωB97M-V_charge_on_them_e": -0.06, "ωB97M-V_chemical_potential_less_that_with_no_outer_waters_kJ_per_mol": 15.2}]}, {"species": "[Mn(NH₂OH)(H₂O)₅]²⁺", "spin": "sextet", "spins_tried": ["sextet"], "ωB97M-V_⟨S²⟩": 8.752, "coordination_number": 6, "shape": "octahedral", "opposite_each_other": ["H₂O and H₂O", "H₂O and H₂O", "H₂O and O on N of NH₂OH"], "bonds_to_the_centre": [{"donor": "O on N of NH₂OH", "B3LYP-D4_lengths_Å": [2.097], "ωB97M-V_bond_orders": [0.24]}, {"donor": "H₂O", "B3LYP-D4_lengths_Å": [2.219, 2.231, 2.231, 2.234, 2.267], "ωB97M-V_bond_orders": [0.15, 0.14, 0.14, 0.14, 0.13]}], "ωB97M-V_charges_e": {"Mn": 1.46, "NH₂OH": 0.11, "H₂O, on average": 0.09}, "ωB97M-V_spin_on_the_centre": 4.8, "the_ligands'_movable_protons_are_on": {"amine N": 1}, "most_positive_proton": {"on": "O", "ωB97M-V_charge_e": 0.436, "B3LYP-D4_bond_length_Å": 0.971}, "ωB97M-V_levels_eV": {"highest filled": -9.244, "lowest empty": 0.34}, "ωB97M-V_dipole_D": 8.75, "ωB97M-V_SMD_solvation_energy_kJ_per_mol": -871.0, "B3LYP-D4_zero_point_energy_kJ_per_mol": 428.3, "symmetry_number": 4, "searched": {"relaxations by the learned potential": 528, "constitutions ranked by DFT": 60, "forms that DFT began to relax": 11}, "other_forms": [{"form": "[Mn(NH₂OH)(H₂O)₆]²⁺", "spin": "sextet", "shape": "capped trigonal prismatic", "donors": {"amine N of NH₂OH": 1, "H₂O": 6}, "the_ligands'_movable_protons_are_on": {"O on N": 1}, "free_energy_above_it_with_no_outer_waters_kJ_per_mol": {"ωB97M-V": 10.4, "PBE0-D3(BJ)": 18.3, "r²SCAN-D4": 12.9, "LC-ωPBE-D3(BJ)": 19.4}}, {"form": "[Mn(NH₂OH)(H₂O)₅]²⁺", "spin": "sextet", "shape": "octahedral", "donors": {"O on NH of NH₂OH": 1, "H₂O": 5}, "the_ligands'_movable_protons_are_on": {"O on N, bound to the centre": 1}, "free_energy_above_it_with_no_outer_waters_kJ_per_mol": {"ωB97M-V": 9.7, "PBE0-D3(BJ)": 11.7, "r²SCAN-D4": 13.3, "LC-ωPBE-D3(BJ)": 12.3}}], "B3LYP-D4_harmonic_wavenumbers_cm⁻¹": "4i 34 56 65 66 89 93 95 97 104 113 116 129 156 180 210 221 246 260 277 281 298 307 319 324 331 337 352 452 474 477 484 488 1048 1191 1203 1529 1570 1574 1574 1575 1578 1582 1598 3282 3397 3440 3752 3754 3755 3756 3756 3830 3830 3831 3832 3832", "B3LYP-D4_atoms_Å": "Mn 0.000 0.000 0.000; N 2.742 1.054 0.725; O 1.642 0.389 1.246; H 2.901 1.952 1.210; H 3.602 0.492 0.826; O 0.742 -2.024 -0.576; O -0.967 1.963 0.435; O -1.703 -0.336 -1.406; O -1.211 -0.920 1.615; O 1.182 0.955 -1.682; H 2.608 1.256 -0.285; H 1.696 -2.182 -0.489; H 0.503 -2.360 -1.455; H -0.385 2.678 0.738; H -1.521 2.355 -0.259; H -2.302 -1.068 -1.189; H -1.486 -0.452 -2.345; H -0.869 -1.738 2.012; H -1.452 -0.351 2.363; H 1.463 0.395 -2.424; H 0.831 1.767 -2.083", "forms_compared_with_outer_waters": {"about": "Each is from its own search, and as DFT left it. Their free energies are by ωB97M-V and the learned potential's vibrations, and are unsure by about 10 kJ/mol. ", "forms": [{"form": "[Mn(NH₂OH)(H₂O)₅]²⁺", "spin": "sextet", "shape": "octahedral", "donors": {"O on N of NH₂OH": 1, "H₂O": 5}, "the_ligands'_movable_protons_are_on": {"amine N": 1}, "free_energy_kJ_per_mol": 0}, {"form": "[Mn(NH₂OH)(H₂O)₅]²⁺", "spin": "sextet", "shape": "octahedral", "donors": {"amine N of NH₂OH": 1, "H₂O": 5}, "the_ligands'_movable_protons_are_on": {"O on N": 1}, "free_energy_kJ_per_mol": 11}]}, "its_clusters_with_outer_waters": [{"hydrogen_bonds_given_to_the_outer_waters": 11, "hydrogen_bonds_taken_from_them": 5, "ωB97M-V_charge_on_them_e": 0.41, "B3LYP-D4_bonds_to_the_centre_Å": {"O on N of NH₂OH": [2.213], "H₂O": [2.202, 2.218, 2.249, 2.257, 2.263]}, "ωB97M-V_chemical_potential_less_that_with_no_outer_waters_kJ_per_mol": -23.9}], "the_first_cluster's_B3LYP-D4_atoms_Å": "Mn 0.000 0.000 0.000; N 2.567 1.463 0.687; O 1.869 0.338 1.137; H 2.166 2.322 1.130; H 3.566 1.393 0.923; O 0.621 -2.131 -0.360; O -0.766 2.049 0.365; O -1.575 -0.391 -1.577; O -1.320 -0.713 1.612; O 1.210 0.928 -1.664; H 2.454 1.531 -0.344; H 1.593 -2.229 -0.224; H 0.417 -2.390 -1.291; H -0.231 2.539 1.038; H -0.687 2.575 -0.464; H -2.384 -0.741 -1.123; H -1.238 -1.108 -2.163; H -1.094 -1.637 1.886; H -1.394 -0.167 2.443; H 1.491 0.362 -2.426; H 0.751 1.721 -2.027; O -0.141 -2.279 -2.964; H -0.352 -3.022 -3.549; H 0.642 -1.816 -3.355; O -1.389 0.739 3.864; H -1.752 1.627 3.725; H -0.408 0.863 3.911; O -3.596 -1.086 0.081; H -3.867 -2.015 0.122; H -2.902 -0.988 0.774; O 1.307 0.959 3.694; H 1.567 0.603 2.801; H 1.964 0.637 4.328; O -2.457 1.676 -3.188; H -2.386 1.399 -4.114; H -2.176 0.890 -2.660; O -0.389 3.077 -2.173; H -0.238 3.972 -2.510; H -1.167 2.707 -2.665; O -0.486 -3.284 1.888; H -0.090 -3.088 1.007; H -1.168 -3.952 1.720; O 4.178 -1.728 -2.227; H 3.906 -1.725 -1.277; H 4.947 -1.141 -2.274; O 3.216 -1.811 0.335; H 3.637 -2.307 1.052; H 2.805 -0.997 0.745; O 2.040 -0.802 -3.583; H 2.870 -1.147 -3.153; H 2.295 -0.492 -4.464; O 0.930 3.241 2.136; H 1.033 2.689 2.938; H 0.953 4.186 2.420; O 0.993 5.878 2.906; H 0.241 6.391 2.570; H 1.775 6.351 2.577"}], "run_times": ["a search by a learned potential (OrbMol-v2, with a cheap continuum), with single points by B3LYP-D4 in C-PCM water in PySCF, 4 runs (3 to 24 atoms): 18 to 438 s each on 8 vCPUs (AMD EPYC).", "relaxation of the likeliest forms by B3LYP-D4 in C-PCM water, in PySCF, 4 runs (19 to 24 atoms): 229 to 1,146 s each on 8 vCPUs (AMD EPYC).", "a search by a learned potential (OrbMol-v2, with a cheap continuum), with single points and forces by B3LYP-D4 in C-PCM water in PySCF, 3 runs (22 to 24 atoms): 303 to 673 s each on 8 vCPUs (AMD EPYC, Intel Xeon).", "relaxation of the likeliest forms by B3LYP-D4 in C-PCM water, in PySCF, 2 runs (3 to 5 atoms): 17 to 33 s each on 4 vCPUs (AMD EPYC).", "vibrations by B3LYP-D4 in C-PCM water, in PySCF, 2 runs (3 to 5 atoms): 5 to 11 s each on 4 vCPUs (AMD EPYC).", "def2-TZVPD single points in PySCF, in four functionals in SMD water, and in ωB97M-V also in C-PCM and a vacuum, 13 runs (3 to 24 atoms): 11 to 900 s each on 4 vCPUs (AMD EPYC, Intel Xeon).", "vibrations by B3LYP-D4 in C-PCM water, in PySCF, 6 runs (16 to 24 atoms): 174 to 628 s each on 16 vCPUs (AMD EPYC).", "a search of outer waters by a learned potential (OrbMol-v2, with a cheap continuum), 9 runs (41 to 60 atoms): 557 to 1,579 s each on 32 vCPUs (AMD EPYC, Intel Xeon).", "relaxation with outer waters by B3LYP-D4 in C-PCM water, in PySCF, 8 runs (41 to 58 atoms): 406 to 1,452 s each on 16 vCPUs (AMD EPYC, Intel Xeon).", "def2-TZVPD single points in PySCF, in three functionals in SMD water, 2 runs (55 atoms): 1,291 to 1,376 s each on 16 vCPUs (Intel Xeon).", "def2-TZVPD single points in PySCF, in three functionals in SMD water, 4 runs (57 to 60 atoms): 956 to 1,122 s each on 32 vCPUs (AMD EPYC, Intel Xeon).", "vibrations with outer waters by B3LYP-D4 in C-PCM water, in PySCF, 13 runs (41 to 57 atoms): 809 to 2,266 s each on 32 vCPUs (AMD EPYC, Intel Xeon).", "def2-TZVPD single points in PySCF, in three functionals in SMD water, 3 runs (41 atoms): 702 to 901 s each on 8 vCPUs (AMD EPYC, Intel Xeon).", "relaxation with outer waters by B3LYP-D4 in C-PCM water, in PySCF (60 atoms): 1,337 s on 32 vCPUs (Intel Xeon)."]}